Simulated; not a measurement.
{"formula": "CaEu(OH)2Cl2", "space_group": "P3m1", "property": "electric field gradients and quadrupole couplings", "method": {"name": "r²SCAN", "program": "dft", "known_error": "In our tests on 74 crystals, none a known magnet or with a U, 83 quadrupole couplings lay typically 10% from the measured ones, but small ones can be far off, and in four salts with nearly degenerate d orbitals Fe's Mössbauer splittings were mostly 1.6 to 3 times too large."}, "notes": ["The gradients are for atoms at rest. Vzz is the tensor's principal value of largest size. A coupling is the size of eQVzz/h, for the isotope's tabulated quadrupole moment Q (Stone, IAEA, INDC(NDS)-0833, 2021). A site's number counts its element's sites in the structure's order.", "Spin–orbit coupling is left out, which can move the gradients at and beside Eu. In our tests it moved some heavy elements' by next to nothing, and Bi's in Bi₂Se₃ by over half.", "We haven't compared a gradient at Eu with measurement, so the known error doesn't cover it.", "The gradients are those of the magnetic state, whose order, uneven filling of the orbitals or slight distortion can give a site a gradient or an asymmetry that the structure's symmetry forbids. Where it makes a site's atoms differ, the largest is given. An NQR line leaves out the hyperfine field of that order, which would split it.", "Our tests had no ²H. Where water or a CH₃, NH₃ or NH₄ group turns, a measured coupling is an average, and can be far smaller.", "The remaining notes are on the crystal's structure and ground state.", "r²SCAN can make the volume of a compound of divalent Eu 5% too small.", "r²SCAN puts europium's filled 4f states too high, so the real gap may be much wider than r²SCAN's.", "r²SCAN can choose the wrong magnetic order, or give one to a crystal that really has none."], "caution": "The crystal's structure or ground state is in some doubt; see the notes after the results.", "structure": {"cell": {"a": 3.987, "c": 9.823}, "sites": [["Ca", "1a", 0, 0, 0], ["Eu", "1b", "1/3", "2/3", 0.5002], ["O", "1c", "2/3", "1/3", 0.4258], ["O", "1c", "2/3", "1/3", 0.9407], ["H", "1c", "2/3", "1/3", 0.3274], ["H", "1c", "2/3", "1/3", 0.8423], ["Cl", "1a", 0, 0, 0.695], ["Cl", "1b", "1/3", "2/3", 0.1814]], "relaxed_in": "r²SCAN", "starting_structure": "a calculated one from the Open Quantum Materials Database"}, "values": {"sites": {"Ca": {"Vzz_1e21_V_per_m2": 3.73, "asymmetry": 0.0, "isotope": "43Ca", "quadrupole_coupling_size_MHz": 3.68, "highest_NQR_line_MHz": 0.789}, "Eu": {"Vzz_1e21_V_per_m2": 14.8, "asymmetry": 0.0, "isotope": "151Eu", "quadrupole_coupling_size_MHz": 323, "highest_NQR_line_MHz": 96.9}, "O1": {"Vzz_1e21_V_per_m2": 12.1, "asymmetry": 0.0, "isotope": "17O", "quadrupole_coupling_size_MHz": 7.49, "highest_NQR_line_MHz": 2.25}, "O2": {"Vzz_1e21_V_per_m2": 11.9, "asymmetry": 0.0, "isotope": "17O", "quadrupole_coupling_size_MHz": 7.35, "highest_NQR_line_MHz": 2.21}, "H1": {"Vzz_1e21_V_per_m2": 4.31, "asymmetry": 0.0, "isotope": "2H", "quadrupole_coupling_size_MHz": 0.298, "highest_NQR_line_MHz": 0.223}, "H2": {"Vzz_1e21_V_per_m2": 4.35, "asymmetry": 0.0, "isotope": "2H", "quadrupole_coupling_size_MHz": 0.301, "highest_NQR_line_MHz": 0.226}, "Cl1": {"Vzz_1e21_V_per_m2": 1.93, "asymmetry": 0.0, "Vzz_axis": "along c (towards a neighbouring Ca)", "isotope": "35Cl", "quadrupole_coupling_size_MHz": 3.82, "highest_NQR_line_MHz": 1.91}, "Cl2": {"Vzz_1e21_V_per_m2": 1.21, "asymmetry": 0.0, "Vzz_axis": "along c", "isotope": "35Cl", "quadrupole_coupling_size_MHz": 2.39, "highest_NQR_line_MHz": 1.2}}}, "ground_state": {"method": "r²SCAN", "program": "dft", "energy_above_hull_meV_per_atom": 9, "magnetic_order": "ferromagnetic", "kind_of_order_is_decided_in_this_method": false}, "notes_on_the_results": {"notes": ["By Löwdin's projections, Cl1's p orbital along the axis of Vzz holds 1.81 electrons, and the two across it 1.84 each on average; Cl2's p orbital along the axis of Vzz holds 1.82 electrons, and the two across it 1.86 each on average. These counts move charge from anions to cations, so they compare only between sites with like neighbours, and to about 0.03 electron. In our tests an imbalance of under 0.2 electron followed the gradient poorly.", "The remaining notes are on the crystal's structure and ground state.", "The magnetic order is undecided, since the lowest states are too close to rank with confidence.", "The gap depends on the order: in r²SCAN and on the same k-points, another state, with opposed spins and no net moment, has a gap that is 0.07 eV wider."]}, "run_times": {"this_property": ["r²SCAN single point with electric field gradients (8 atoms, 400 k-points, spin-polarised): 51 s on 4 vCPUs (Intel Xeon).", "r²SCAN single point (8 atoms, 400 k-points, spin-polarised): 1.9 min on 4 vCPUs (Intel Xeon).", "Together these used 11 vCPU-minutes."]}}